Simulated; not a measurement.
{"formula": "KAm2NbO6", "space_group": "C2/m", "property": "relaxed structure and formation energy", "method": {"name": "r²SCAN", "program": "dft", "known_error": "On compounds of Pa to Cm in our tests, with or without rVV10, it missed over 50 measured formation enthalpies by 0.07 to 0.08 eV per atom and 147 volumes by 2.2% on average."}, "notes": ["DFT took every step of the relaxation. No distortion of lower symmetry was looked for, except any that an order of spins or orbitals brings, so the crystal may be unstable against one.", "The values with spin–orbit coupling rest on a further run, with no atom moved and the spins started along c. All the others leave it out. With Pa to Cm we haven't tested the coupling's effect on the formation energy against measurement, and it can differ much between functionals and between programs.", "The hull is built from a list of measured and predicted phases of these elements, in the same method. Most of those were relaxed by a learned potential and then loosely by DFT, which in a few left the potential's cell as it was.", "In our tests the cohesive energies of 22 transition metals missed by 0.4 eV per atom on average, and a compound carries its elements' errors in proportion.", "In our tests the cohesive energies of Th to Cm missed by up to 1 eV per atom.", "The density takes Am's mass number as 243.", "A label such as Am1 counts that element's sites, in the structure's order.", "The formation energy is relative to bcc K, distorted double hcp Am (antiferromagnetic in r²SCAN, unlike the real metal), bcc Nb and O₂ molecules.", "Our list of phases has no other structure of this formula, so none was compared.", "Nearly all the compounds of Am from which the hull is built are copies of like elements' compounds, so a missing competing phase is likelier than usual.", "A partly filled 5f shell has several states in r²SCAN, and a calculation can end in one that is up to 0.1 eV per atom above the lowest, with another gap and another ranking of the magnetic orders. In our tests against measurement, r²SCAN bound trivalent americium too weakly, by about 0.8 eV for each Am atom, and tetravalent by 0.4. So it can make americium divalent where it really isn't.", "The moments on americium are the spins alone, without the orbital moment. In trivalent americium, the usual kind, the orbital moment cancels the spin, so americium may really have no moment.", "Americium has no stable isotope, so this crystal is radioactive.", "Its gap is called direct or indirect in the zone of the magnetic cell, which is twice as large as the crystal's primitive cell and folds its bands. r²SCAN puts the filled 5f levels of americium too high and the empty ones too low, so the real gap may be much wider than r²SCAN's, as it was by 1.5 to 2 eV in our tests of three dioxides.", "Its band edges weren't searched for again with spin–orbit coupling, so its gap with that may be too wide. Its two gaps alone don't show whether spin–orbit coupling has inverted the bands.", "With spin–orbit coupling a gap in r²SCAN is usually too narrow, unless the bands are inverted, so it needn't be nearer the real one than the gap without.", "r²SCAN can choose the wrong magnetic order, or give one to a crystal that really has none."], "values": {"formation_energy_eV_per_atom": -3.023, "energy_above_hull_meV_per_atom": 0, "cohesive_energy_eV_per_atom": 5.91, "band_gap_eV": 0.53, "gap_is_direct": false, "least_direct_gap_eV": 0.56, "density_g_per_cm3": 7.96, "volume_Å3_per_atom": 14.9, "magnetic_order": "antiferromagnetic", "kind_of_order_is_decided_in_this_method": true, "net_moment_μB_per_formula_unit": 0.0, "formation_energy_with_spin_orbit_eV_per_atom": -3.048, "band_gap_with_spin_orbit_eV": 0.25, "dimensions_of_bonding": 3, "is_polar": false, "nearest_neighbours_Å": {"Nb–O": 1.83, "Am–O": 2.31, "K–O": 2.59}, "neighbours": {"K": "7 O at 2.59 to 2.92 Å [2 more O at 3.48 Å]", "Am1": "8 O at 2.36 to 2.56 Å [AmO₈ cube]", "Am2": "7 O at 2.31 to 2.54 Å", "Nb": "5 O (1 at 1.83, 2 at 1.94 and 2 at 2.00 Å) [NbO₅ square pyramid]", "O1": "4 Am (2 at 2.31 and 2 at 2.36 Å)", "O2": "1 Nb at 1.83 Å, 1 Am at 2.54 Å and 3 K (1 at 2.59 and 2 at 2.92 Å)", "O3": "1 Nb at 1.94 Å, 2 Am at 2.43 and 2.44 Å and 2 K at 2.71 and 2.84 Å", "O4": "1 Nb at 2.00 Å and 3 Am (1 at 2.46, 1 at 2.51 and 1 at 2.56 Å)"}, "shortest_distances_of_other_pairs_Å": {"K–K": 3.01, "Am–Nb": 3.4, "K–Nb": 3.41, "Am–Am": 3.65, "K–Am": 3.68}, "lowest_mixture_of_other_formulas": [{"formula": "Am3NbO7", "space_group": "Cmcm", "share_of_atoms": 0.733, "formation_energy_eV_per_atom": -3.226, "structure_is_by_analogy": true}, {"formula": "K3NbO4", "space_group": "P-1", "share_of_atoms": 0.267, "formation_energy_eV_per_atom": -2.393, "structure_is_by_analogy": true}], "energy_above_that_mixture_meV_per_atom": -19}, "structure": {"cell": {"a": 12.511, "b": 5.665, "c": 8.746, "beta": 105.95}, "sites": [["K", "4i", 0.1157, 0, 0.4798], ["Am", "4i", 0.1302, 0, 0.93], ["Am", "4i", 0.4112, 0, 0.796], ["Nb", "4i", 0.3412, 0, 0.2947], ["O", "4g", 0, 0.2494, 0], ["O", "4i", 0.3259, 0, 0.4973], ["O", "8j", 0.0469, 0.2666, 0.7106], ["O", "8j", 0.2354, 0.2361, 0.166]], "relaxed_in": "r²SCAN", "before_relaxation": {"source": "a guess, made by putting other elements into another crystal's structure, with its cell estimated from like compounds, by learned potentials and a fit to DFT's volumes", "space_group": "C2/m", "cell": {"a": 12.495, "b": 5.67, "c": 8.7, "beta": 105.95}, "sites": [["K", "4i", 0.1156, 0, 0.4783], ["Am", "4i", 0.1288, 0, 0.9311], ["Am", "4i", 0.4129, 0, 0.8001], ["Nb", "4i", 0.3408, 0, 0.2961], ["O", "4g", 0, 0.2502, 0], ["O", "4i", 0.3274, 0, 0.5032], ["O", "8j", 0.0474, 0.2649, 0.7119], ["O", "8j", 0.2334, 0.2366, 0.1648]]}}, "notes_on_the_results": {"notes": ["Through its 8 O, Am1 shares edges with 8 Am and 3 Nb. Through its 7 O, Am2 shares edges with 6 Am and 1 Nb, and corners with 3 Nb. Through its 5 O, Nb shares edges with 4 Am, and corners with 3 Am. That count leaves out K.", "The relaxed crystal is itself among the listed phases, one built by analogy with a form of KNd₂NbO₆."]}, "run_times": {"relaxation_and_ground_state": ["r²SCAN single point (20 atoms, 36 k-points, spin-polarised): 75 s on 4 vCPUs (Intel Xeon).", "r²SCAN single point, 34 runs (spin-polarised): from 20 s (20 atoms, 72 k-points, light settings) to 4.6 min (40 atoms, 80 k-points) on 16 vCPUs, summing to 31 min.", "r²SCAN relaxation (20 atoms, 72 k-points, spin-polarised, 8 steps): 3.1 min on 16 vCPUs (Intel Xeon).", "r²SCAN single point with band energies, 3 runs (40 atoms, spin-polarised): from 2.3 min (25 k-points, bands at 12 k-points) to 4.9 min (80 k-points, bands at 71 k-points) on 16 vCPUs (Intel Xeon), summing to 10 min.", "r²SCAN+SOC single point with band energies (40 atoms, 25 k-points, bands at 12 k-points): 15 min on 16 vCPUs (Intel Xeon).", "Together these used 16 vCPU-hours."]}}